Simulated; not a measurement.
{"formula": "Hf2.5Sc2.5Ge4", "space_group": "Pnma", "property": "random alloy", "of": {"alloy": "(Hf1-xScx)5Ge4", "x": 0.5}, "method": {"name": "r²SCAN on a special quasirandom cell of 36 atoms, at 0 K and without the entropy of mixing", "program": "The DFT code, and icet 4.0 for the arrangement", "known_error": "We have no test on such alloys, and in our tests on eight alloys of two metals, the mixing energy missed the measured or fitted one by 17 meV per atom on average, and by 48 in Cu–Au."}, "notes": ["Hf is spread evenly over 3 kinds of site, though real atoms may prefer one."], "caution": "Some of these results are doubtful; see the notes after them.", "values": {"mixing_energy_meV_per_atom": 16.6, "interaction_parameter_eV_per_shared_site": 0.119, "formation_energy_eV_per_atom": -0.828, "net_spin_moment_μB_per_atom": 0.0, "density_g_per_cm3": 8.19, "volume_Å3_per_atom": 19.13, "volume_above_vegards_law_percent": -0.3}, "structure": {"cell": {"a": 7.087, "b": 13.53, "c": 7.182}, "sites": [[{"Hf": 0.5, "Sc": 0.5}, "4c", 0.1947, 0.25, 0.0026], [{"Hf": 0.5, "Sc": 0.5}, "8d", 0.0231, 0.0987, 0.3228], [{"Hf": 0.5, "Sc": 0.5}, "8d", 0.1331, 0.6227, 0.1644], ["Ge", "4c", 0.0652, 0.25, 0.6171], ["Ge", "4c", 0.3311, 0.25, 0.3553], ["Ge", "8d", 0.2094, 0.0418, 0.9655]], "relaxed_in": "r²SCAN", "starting_structure": "one between the relaxed Hf5Ge4 and Sc5Ge4, both begun in the structure of Hf5Ge4, which is a calculated one from the Materials Project"}, "ground_state": {"method": "r²SCAN", "program": "dft", "energy_above_hull_meV_per_atom": 20}, "notes_on_the_results": {"notes": ["Among measured and predicted phases the hull is of Sc2Hf3Ge4 (P2_1/c) and Sc5Ge4 (Pnma), and lies 3 meV per atom below the end members in this structure, from which the mixing energy is taken.", "The mixing energy takes the end members on the cell's own k-points, and would be 16.5 meV per atom with them on their usual meshes. In our tests on small cells of metals, the k-points left errors of up to 4 meV per atom in the mixing energy.", "Neither end member was found to have moments, and the cell was started with parallel spins on Hf. Another cell, which was started without spin, gave a mixing energy of 16.6 meV per atom, at x = 0.5. No other start was tried, so a lower state may exist.", "The cell ended with next to no moment.", "The structure is the supercell's average, in Hf5Ge4's symmetry, and the atoms lie up to 0.06 Å from its sites. A learned potential took the relaxation's first steps, and DFT finished it.", "The formation energy is relative to hcp Hf, hcp Sc (ferromagnetic in r²SCAN, unlike the real metal; the moments lower that metal by about 40 meV per Sc atom) and diamond Ge."]}, "run_times": {"this_property": ["The learned potential PET-MAD, first guess at the structure, which DFT may not use, 2 runs (36 atoms): 12 to 13 s each on 4 vCPUs.", "r²SCAN single point, 5 runs (36 atoms): from 55 s (48 k-points, light settings) to 3.6 min (48 k-points, spin-polarised, light settings) on 4 vCPUs, summing to 12 min.", "r²SCAN relaxation (36 atoms, 64 k-points, 6 steps): 3.7 min on 4 vCPUs (Intel Xeon 6975P-C).", "r²SCAN single point with band energies (36 atoms, 64 k-points, bands at 85 k-points): 7.4 min on 4 vCPUs (Intel Xeon Platinum 8488C).", "r²SCAN single point with density of states (36 atoms, 32 k-points, 256-point k-mesh for the density of states): 95 s on 16 vCPUs (AMD EPYC).", "r²SCAN+SOC single point with density of states (36 atoms, 32 k-points, 256-point k-mesh for the density of states): 5.1 min on 16 vCPUs (AMD EPYC).", "r²SCAN single point, 17 runs: from 13 s (36 atoms, 48 k-points, light settings) to 1.7 min (36 atoms, 128 k-points) on 16 vCPUs (AMD EPYC), summing to 13 min.", "r²SCAN relaxation, 5 runs (36 atoms, 6 steps): from 32 s (24 k-points) to 8.5 min (64 k-points, spin-polarised) on 16 vCPUs (AMD EPYC), summing to 20 min.", "r²SCAN single point with band energies (36 atoms, 64 k-points, bands at 94 k-points): 65 s on 16 vCPUs (AMD EPYC).", "The learned potential PET-OMat, relaxations of the shaken end members, with the choice of their supercell (36 atoms): 33 s on 4 vCPUs (AMD EPYC).", "icet and the learned potential PET-OMat, search for a special quasirandom structure, and its relaxation to start DFT from (36 atoms): 47 s on 4 vCPUs (AMD EPYC).", "Together these used 12 vCPU-hours.", "Of these, the runs added for a random alloy's supercell (methods run: a learned potential, r²SCAN) used 11 vCPU-hours.", "A calculation may also rest on runs that weren't added for it.", "Its runs, timed or not, include those on its pure end members."]}}